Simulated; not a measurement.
{"formula": "Sn", "space_group": "Pm-3m", "property": "band gap", "method": {"name": "HSE06, without phonons or spin–orbit coupling", "program": "dft", "known_error": "In our tests HSE06 closed several narrow gaps, of up to 0.3 eV, and an optical one of 0.75 eV. A zero can also be false where the real crystal has a lower symmetry."}, "notes": ["The remaining notes are on the crystal's structure and ground state.", "r²SCAN puts grey tin, the reference for Sn, about 0.1 eV per atom too far below white tin, the metal (against the real difference in Mehl et al., arXiv:2010.07168). So a metal's formation energy can be about 0.1 eV too high for each Sn atom, as our fit to measured intermetallics also finds, with a wide scatter. That changes its energy above the hull only where elemental Sn is a competing phase."], "caution": "The crystal's structure or ground state is in some doubt; see the notes after the results.", "values": {"band_gap_eV": 0.0, "band_gap_with_spin_orbit_eV": null}, "measured": ["Measured on Sn (α, Fd-3m): band gap 0.0 eV (300 K).", "Measured on Sn (α (gray tin), Fd-3m): band gap 0.0 eV (zero-gap).", "Measured on Sn (α): band gap 0.0 eV (0 K, direct)."], "structure": {"cell": {"a": 3.056}, "sites": [["Sn", "1a", 0, 0, 0]], "relaxed_in": "r²SCAN", "starting_structure": "a calculated one from the Alexandria database"}, "ground_state": {"method": "r²SCAN", "program": "dft", "energy_above_hull_meV_per_atom": 142, "band_gap_eV": 0.0, "band_gap_with_spin_orbit_eV": 0.0, "magnetic_order": "none"}, "notes_on_the_results": {"notes": ["HSE06 with spin–orbit coupling wasn't run, since so plain a metal would have no gap with it either.", "The remaining notes are on the crystal's structure and ground state.", "The crystal's relaxation began in space group Pa-3 with 8 atoms in the primitive cell, and ended within 0.03 Å of the higher symmetry of space group Pm-3m.", "Another structure of this formula, a measured one (COD 9008568) in space group Fd-3m, lies 142 meV per atom below the crystal."]}, "run_times": {"this_property": ["HSE06 single point with band energies (1 atom, 500 k-points, bands at 4 k-points): 4 s on 16 vCPUs (AMD EPYC)."]}}